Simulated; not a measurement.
{"formula": "ZrTi2Ag", "space_group": "P4/mmm", "property": "magnetic moments under pressure", "method": {"name": "r²SCAN, from cells of slightly less and more volume with the shape and atoms relaxed, at 0 K", "program": "dft", "known_error": "In our tests of r²SCAN on three strongly magnetic metals, the net moment's fall with pressure was within 12% of the measured one in two of them, but three times too small in YFe₂, and in 29 crystals whose d ln m/d ln V was 1 or more, another meta-GGA found no magnetic order in half, and typically differed by a factor of two in the rest."}, "caution": "The crystal's structure or ground state is in some doubt; see the notes after the results.", "values": {"log_moment_slope_with_log_volume": 11.3, "hydrostatic_bulk_modulus_GPa": 88.8}, "structure": {"cell": {"a": 3.07, "c": 7.983}, "sites": [["Zr", "1a", 0, 0, 0], ["Ti", "2h", 0.5, 0.5, 0.2619], ["Ag", "1b", 0, 0, 0.5]], "relaxed_in": "r²SCAN", "starting_structure": "a calculated one from the Alexandria database"}, "ground_state": {"method": "r²SCAN", "program": "dft", "energy_above_hull_meV_per_atom": 117, "magnetic_order": "antiferromagnetic"}, "notes_on_the_results": {"notes": ["With 2% less and more volume (steps of 0.02 in ln V), and the shape and atoms relaxed, in the same magnetic order, the pressure changes by +1.81 and −1.74 GPa, which is a bulk modulus of 88.8 GPa. Each 1% of volume changes a by 0.40% and c by 0.21%.", "The integral of the spin density's size, which is 0.43 μB per atom, changes by −26.52% when squeezed and by +18.58% when stretched, so d ln m/d ln V is 11.27.", "The remaining notes are on the crystal's structure and ground state.", "DFT often gives a metal weak moments that the real one lacks, so this one's may not be real."]}, "run_times": {"this_property": ["r²SCAN relaxation in a fixed cell, 9 runs (8 atoms, 576 k-points, spin-polarised): from 8 s (1 step) to 41 s (3 steps) on 16 vCPUs, summing to 2.9 min."]}}